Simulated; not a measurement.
{"film": "amorphous In–Ga–Zn oxide (In:Ga:Zn = 3:2:1)", "defect": "an oxygen vacancy", "method": "Plane-wave PAW DFT in VASP 6.6.1, with the potentials In_d, Ga_d_GW, Zn, O and H, at 450 eV, in a periodic amorphous cell of about 72 metal atoms, made self-consistent at the one k-point (¼, ¼, ¼). Each run begins with a rough one in PBEsol, which in a charged cell gives a BRMIX warning, as it starts from neutral atoms. Every run is a single point at a structure that r²SCAN relaxed in our DFT code, in a cell that a learned potential had quenched. A defect's structure is a minimum from a search about one site. It needn't be the lowest there, nor its charge the stable one. The cell has one defect for about 100 O, and a uniform background cancels any charge. Its O are matched to the perfect film's by the least movement, which also names any vacant site, and a distance from the defect is from the nearest of that site and its H. r²SCAN and LAK are meta-GGAs, and HSE06 is a screened hybrid. A quadrupole coupling, as NMR sees it, is C_Q = eQV_zz/h, where V_zz is the largest principal value in size of the electric field gradient at the nucleus, with the atoms at rest and no spin. η is that tensor's asymmetry, from 0 to 1, and near 1 the sign of C_Q means little. Q is 2.85783 for ²H, −25.58 for ¹⁷O, 772 for ¹¹⁵In, 107 for ⁷¹Ga and 122 for ⁶⁷Zn, in mb (Pyykkö, Mol. Phys. 116, 1328, 2018), the last good to 8%. The cores are frozen, so their polarisation is left out. The atoms described are any H, any hydroxyl's O, the nearest metal to any H on metal and, where electrons are trapped, the nearby metal or pair of metals whose spheres gain most s electrons in r²SCAN. Beside an H, those must also match the metals that hold the electrons in our DFT code. If that leaves no O or no metal, the most changed one is added, which is that within 4 Å whose 1s level the defect moves most, up or down. In, Ga and Zn count as bonded to O within 2.65, 2.35 and 2.5 Å, and to H within 2.45, 2.2 and 2.25, and H to O within 1.3.", "film's_making": "The film is modelled by 8 cubic, periodic and stoichiometric cells of 174 atoms, with no surface and no hydrogen of their own. A learned potential cooled each from a melt, at 10 K/ps from 1,900 to 700 K, at no pressure. r²SCAN relaxed the cells to zero pressure, though a cube keeps a shear stress of about 1 GPa, and aged them: it put a vacancy (neutral, and +2) or a proton at each O, or a hydride beside each metal atom, relaxed, undid that and relaxed again, and kept any form that was over 0.04 eV lower with no O–O or metal–metal bond. A wider search can still find lower ones. A sputtered or ALD film isn't made so, and its structure may differ.", "known_errors": "Against PySCF's r²SCAN with all electrons in 11 small molecules, the gradients at In, Ga and Zn were on average 10 to 12% too small with the usual potentials, and 2 to 4% with semicore ones, which free the next s and p shells. With either they were about 4% too small at O, and 3% too large at H. In four cells of amorphous InGaZnO₄, semicore potentials raised In's by 10%, Ga's by 9% and Zn's by 4%. No value here is corrected for that. In five defects' cells with the usual potentials, a cutoff of 600 eV or four k-points moved an element's in r²SCAN by under 1% on average. No larger cell was tried, and no second code has repeated a film.", "lab_check": "Against seven measured couplings of Zn, Ga and O in crystalline oxides and hydroxides, r²SCAN's median miss was 20%, which misses our bar of 15%, LAK's 20% and HSE06's 18%. r²SCAN's were 20 to 26% too small at three Ga, 43% at the one Zn, and up to 17% too large at three O. With semicore potentials, which we tried afterwards, its median miss was 18%. We found none at In or H, or in a film.", "series": "Quadrupole couplings: oxygen vacancies in amorphous In–Ga–Zn oxide (In:Ga:Zn = 3:2:1)", "cell": {"name": "cell 2, site 82", "atoms_with_no_defect": "In36 Ga24 Zn12 O102", "side_Å": 13.08, "film's_density_g/cm³": 6.15}, "charge": "0", "metals_about_the_vacant_site_in_the_perfect_film": "In2Zn", "atoms_within_4_Å_of_the_defect_or_described_below,_by_their_numbers_in_this_cell,_xyz_in_Å": "the vacant site: 0.00 0.00 0.00; In 3: -0.75 -0.57 -1.31; In 1: -0.91 -1.55 1.48; O 107: 2.30 1.28 -0.42; O 142: -0.95 0.21 2.56; O 162: 1.18 -0.37 -2.49; Ga 57: 2.55 -0.32 -1.19; Zn 67: -0.07 2.87 0.31; O 139: -1.82 2.26 0.51; O 172: -0.70 -2.93 -0.12; O 166: 2.72 -1.91 -0.29; Ga 38: -2.19 1.48 2.13; O 87: -2.77 0.02 -2.19; O 72: 1.58 3.10 1.29; O 102: 3.11 -0.29 2.13; In 10: 1.28 -3.56 -0.18; O 93: 0.40 3.52 -1.46", "about_this_form": ["In r²SCAN this form's highest filled level lies 0.3 to 0.7 eV under the conduction edge. "], "nuclei": [{"nucleus": "¹⁷O of atom 139", "is": "the most changed O within 4 Å", "neighbours_(and_how_many_O_each_metal_has)": "Ga at 1.83 Å (4 O), Zn at 1.86 Å (4 O), In at 2.17 Å (6 O)", "from_the_defect_Å": 2.95, "in_the_perfect_film": "Ga at 1.82 Å (4 O), Zn at 1.97 Å (5 O), In at 2.13 Å (6 O)", "moved_from_there_Å": 0.2, "in_the_perfect_film_in_r²SCAN": {"C_Q_MHz": 5.21, "η": 0.31}, "C_Q_MHz": {"r²SCAN": 4.77, "LAK": 4.5, "HSE06": 4.91}, "η": {"r²SCAN": 0.11, "LAK": 0.1, "HSE06": 0.13}}, {"nucleus": "¹¹⁵In of atom 3", "is": "a metal with a share of the trapped electrons", "neighbours": "O at 2.27, 2.28, 2.51 and 2.64 Å; nearest metal In at 2.96 Å", "from_the_defect_Å": 1.62, "in_the_perfect_film": "O at 2.04, 2.13, 2.13, 2.22 and 2.24 Å; nearest metal Ga at 2.92 Å", "moved_from_there_Å": 0.52, "s_electrons_gained_in_r²SCAN": 0.29, "in_the_perfect_film_in_r²SCAN": {"C_Q_MHz": -256, "η": 0.52}, "C_Q_MHz": {"r²SCAN": 237, "LAK": 237, "HSE06": 246}, "η": {"r²SCAN": 0.43, "LAK": 0.49, "HSE06": 0.44}}], "other_atoms_within_4_Å": {"columns": "the atom (and its neighbours), its distance from the defect in Å, C_Q in MHz in the perfect film in r²SCAN, the same here in r²SCAN, LAK and HSE06, and η here in r²SCAN", "rows": ["In 1 (4 O, was 5 O) 2.33 247 -215 -211 -233 0.64", "O 107 (In2Ga, was In2GaZn) 2.67 4.42 4.03 3.72 4.24 0.92", "O 142 (InGaZn) 2.74 3.90 4.24 3.90 4.39 0.46", "O 162 (In2GaZn) 2.77 1.52 1.87 1.80 2.02 0.65", "Ga 57 (4 O) 2.83 -22.4 -17.5 -17.6 -18.1 0.29", "Zn 67 (4 O, was 5 O) 2.89 13.9 42.7 43.4 43.7 0.53", "O 172 (In4) 3.01 -2.23 3.75 3.46 4.13 0.49", "O 166 (In2Ga2) 3.33 -2.85 -3.01 -2.82 -3.17 0.88", "Ga 38 (4 O) 3.39 11.7 8.8 8.9 9.3 0.48", "O 87 (InGa2Zn, was InGa2) 3.53 3.55 -2.00 -1.95 -2.13 0.87", "O 72 (In2GaZn, was InGaZn) 3.71 -3.65 3.74 3.41 3.92 0.47", "O 102 (InGaZn) 3.78 -3.60 -3.49 -3.22 -3.69 0.59", "In 10 (6 O) 3.79 157 -203 -202 -215 0.54", "O 93 (InGaZn) 3.83 -5.20 -5.07 -4.76 -5.29 0.72"]}, "run_times": ["r²SCAN ground state, with core levels and field gradients, in VASP, 2 runs (173 to 174 atoms): 671 to 840 s each on 16 vCPUs (AMD EPYC, Intel Xeon).", "LAK ground state, with core levels and field gradients, in VASP (173 atoms): 992 s on 16 vCPUs (AMD EPYC).", "HSE06 ground state, with core levels and field gradients, in VASP (173 atoms): 2,965 s on 16 vCPUs (Intel Xeon)."]}